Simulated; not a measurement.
{"film": "amorphous Zr₂Al₂O₇", "gas": "N₂", "method": "Plane-wave PAW DFT in VASP 6.6.1, at Γ, in fixed periodic cells with one neutral molecule or atom of the gas. The learned potential PET-MAD-S 1.6, with D3, proposed the sites and paths, and chose the optimiser's steps. Any structure here was then relaxed on r²SCAN+rVV10's own forces, with a cutoff of 400 eV and VASP's standard PAW datasets for most non-metals. Those settings also gave the vibrations, and leave multiple bonds such as N₂'s about 1% too long. Energies are single points at those structures, with more accurate datasets and a cutoff of 600 eV, in r²SCAN+rVV10, rev-vdW-DF2, PBE0-D3(BJ) and r²SCAN. The last lacks long-range dispersion, and any of them may prefer another site or path than the first's. Spin is assumed to be absent. Energies have no zero-point or thermal term, unless they say so.", "cells": "The film is modelled by 6 periodic cells, with no surface, which were chosen from 8 for a low energy and a wide gap. First the learned potential PET-MAD-S 1.6 quenched them from the melt at a median of about 60 K/ps, with springs to keep hot anions from pairing. r²SCAN, in an earlier build of our DFT code, then aged each by keeping whichever of over 100 local disturbances lowered it, and r²SCAN+rVV10 relaxed it to zero stress. This case tried 5 of them, with their atoms relaxed again in VASP.", "check_against_measurements": "This case has no verdict of its own. r²SCAN+rVV10's medians, with zero-point energy, were compared with measurements by marks that were set beforehand. For He, Ne, H₂, O₂, Ar and N₂ in plain, melt-quenched amorphous SiO₂ they're 0.07 eV from silica glass's heats of solution on average, and five bind too strongly. That passes the mark of 0.1 eV, but is 64% of their mean size, so it shows little more than that they're small. SiO₂ of ordinary density that was built by bond switching does the same.", "known_errors": "These are in r²SCAN+rVV10, with percentages of the values' mean size. A case's cells scatter by 0.12 eV (33%) on average, as a standard deviation, so a median of five is itself rough. In cells of 22 films, nearly all of light elements, eight k-points, relaxing at the final settings, or single points in a second code (our DFT code) each moved the value by at most 0.006 eV (under 2%) on average, as did eight copies of the cell with one molecule, in the learned potential. A harder search from another seed found a site more than 0.05 eV lower in 1 of 30 cells, by 0.38 eV (57% of that one).", "film_alone": {"atoms_in_a_cell": {"Al": 20, "O": 70, "Zr": 20}, "density_g_per_cm3": 4.66, "median_gap_at_Γ_eV": {"r²SCAN+rVV10": 3.95, "rev-vdW-DF2": 3.5, "PBE0-D3(BJ)": 5.84, "r²SCAN": 3.97}}, "definitions": "A cell's energy of solution is that of moving one molecule or atom from the vacuum to the lowest site found in that cell, and is negative where it binds. The gas has to stay whole, with no new covalent bond, though it may bind to a metal's ion, and H₂O, NH₃, HF and H₂ to any cation. The potential relaxed it from dozens of starts in each cell, and r²SCAN+rVV10 from the lowest few of those. A real film also has rare sites that cells so small lack, which could hold the first of a gas more tightly. The gas's vibrations are harmonic, with the film held. One whose force constant is negative or under 0.05 eV/Å² is listed as soft, and is raised to that wherever it's used. The film's strain energy is that of its atoms as they stand, with the gas taken away, minus the relaxed film's. Two of the film's atoms count as bonded up to 0.33 Å beyond their covalent radii's sum, but not a metal to a metal, Si or Ge, nor two cations that only share an edge. A bond is listed as broken or made only if their distance also changes by more than 0.5 Å.", "cells_with_a_value": 5, "doubts": ["Some of these results are doubtful; see the notes after them."], "free_gas_in_r²SCAN+rVV10": {"bonds_Å": [1.111], "wavenumbers_per_cm": [2500]}, "median_energy_of_solution_eV": {"r²SCAN+rVV10": 1.08, "rev-vdW-DF2": 1.14, "PBE0-D3(BJ)": 1.27, "r²SCAN": 1.47}, "methods_with_dispersion_agree": {"on_the_sign": true, "spread_eV": 0.19, "as_a_percent_of_r²SCAN+rVV10's": 18}, "r²SCAN+rVV10's_median_with_the_gas's_zero-point_energy_eV": 1.16, "by_cell": {"cell 1": {"energy_above_the_free_gas_eV": {"r²SCAN+rVV10": 2.57, "rev-vdW-DF2": 2.65, "PBE0-D3(BJ)": 2.79, "r²SCAN": 2.96}, "r²SCAN+rVV10": {"zero-point_energy_above_the_free_gas's_eV": 0.07, "gas's_wavenumbers_per_cm": [140, 250, 260, 360, 400, 2270], "gas's_bonds_Å": [1.129], "nearest_contacts_Å": "N···O 2.28, N···O 2.36, N···O 2.37, N···Zr 2.42, N···Zr 2.46, N···O 2.66", "gas's_Bader_charge": -0.23, "from_its_centre_to_the_untouched_film's_nearest_atom_Å": 1.86, "film's_largest_move_Å": "O 0.61", "film's_strain_energy_eV": 0.88, "film's_bonds_changed": "none", "gas's_atoms_from_its_centre_Å": "N 0.12 -0.53 -0.16; N -0.12 0.53 0.16", "film's_atoms_within_4_Å_of_that_centre": "O -2.34 -0.27 0.17; O 1.96 1.46 0.11; O 0.74 0.17 -2.34; Zr -1.40 -0.45 2.02; Zr 2.37 -0.29 -1.02; O 0.49 -0.45 2.62; Al -2.32 -0.24 -1.62; O -1.27 -1.66 -2.13; O 2.73 -0.81 1.00; O 1.11 -2.88 0.65; Zr 2.12 0.93 2.15; Al 0.99 3.00 0.08; O -1.68 1.16 -2.48; O 1.57 -2.06 -2.02; Al 0.08 1.70 -2.86; O -2.27 1.43 2.07; O 0.94 2.65 1.96; Al 0.22 -1.28 -3.19; O -1.71 -2.41 1.86; O 0.81 2.95 -1.73; Zr 0.10 -3.39 -1.08; O -0.78 3.51 0.49; O 3.10 1.13 -2.24"}}, "cell 2": {"energy_above_the_free_gas_eV": {"r²SCAN+rVV10": 1.82, "rev-vdW-DF2": 2.13, "PBE0-D3(BJ)": 1.65, "r²SCAN": 2.16}, "r²SCAN+rVV10": {"zero-point_energy_above_the_free_gas's_eV": 0.08, "gas's_wavenumbers_per_cm": [210, 250, 270, 290, 400, 2440], "gas's_bonds_Å": [1.114], "nearest_contacts_Å": "N···O 2.24, N···O 2.41, N···Zr 2.45, N···O 2.49, N···Zr 2.53, N···O 2.57", "gas's_Bader_charge": -0.15, "from_its_centre_to_the_untouched_film's_nearest_atom_Å": 1.53, "film's_largest_move_Å": "O 1.46", "film's_strain_energy_eV": 1.43, "part_of_that_which_stays_once_the_film_is_relaxed_without_the_gas_eV": 0.91, "film's_bonds_changed": {"broken": {"Al–O": 7, "Zr–O": 9}, "made": {"Al–O": 7, "Zr–O": 4}}, "gas's_atoms_from_its_centre_Å": "N -0.29 0.21 0.43; N 0.29 -0.21 -0.43", "film's_atoms_within_4_Å_of_that_centre": "O 0.87 1.55 -1.69; O -1.69 -1.82 -0.74; O 0.05 -1.16 2.38; O 1.63 -2.29 -0.18; Zr -1.57 0.24 2.51; Al -2.86 -0.51 -0.66; Al -0.15 2.88 0.95; Zr 0.90 -1.93 -2.18; O -0.63 1.94 2.38; O 1.55 2.63 0.71; O -1.07 2.91 -0.55; O -2.43 0.68 -1.88; O -3.00 0.20 0.94; O 0.02 -0.21 -3.15; O 3.13 1.04 -0.15; Zr -0.90 1.90 -2.58; O 2.65 -0.52 2.00; Al 2.25 2.49 -0.97; O 2.53 -0.64 -2.40; Al 3.00 -1.71 0.79; Al 1.65 0.83 -3.21; O -0.46 -3.73 1.16; Zr 3.14 1.57 1.79"}}, "cell 3": {"energy_above_the_free_gas_eV": {"r²SCAN+rVV10": 0.88, "rev-vdW-DF2": 1.04, "PBE0-D3(BJ)": 0.97, "r²SCAN": 1.25}, "r²SCAN+rVV10": {"zero-point_energy_above_the_free_gas's_eV": 0.09, "gas's_wavenumbers_per_cm": [240, 260, 310, 320, 370, 2490], "gas's_bonds_Å": [1.109], "nearest_contacts_Å": "N···Al 2.16, N···Zr 2.39, N···O 2.47, N···O 2.48, N···O 2.48, N···O 2.50", "gas's_Bader_charge": -0.17, "from_its_centre_to_the_untouched_film's_nearest_atom_Å": 2.51, "film's_largest_move_Å": "O 0.14", "film's_strain_energy_eV": 0.24, "film's_bonds_changed": "none", "gas's_atoms_from_its_centre_Å": "N -0.55 0.07 0.00; N 0.55 -0.07 0.00", "film's_atoms_within_4_Å_of_that_centre": "O -1.18 -1.73 -1.58; O 0.31 -2.43 0.97; Al -2.42 -0.50 -0.92; O 1.53 0.78 -2.10; O 1.87 1.90 0.71; O -1.46 0.78 2.21; Zr 2.87 0.32 -0.39; O -1.01 2.70 -0.49; O -1.74 0.54 -2.30; O -2.48 -1.64 0.64; Al 0.60 2.99 0.22; O 2.64 -0.96 1.25; Zr -0.01 -0.25 -3.25; Al -2.41 -0.74 2.13; O -3.23 0.88 0.00; Zr -2.27 2.37 1.09; O 2.88 -1.58 -1.29; Zr -0.99 -3.41 -0.32; Zr 2.27 -2.85 0.24; O 1.19 0.52 3.51; O -1.28 -1.45 3.31; Al -0.53 0.62 3.76; O 0.96 -3.54 -1.21; O -0.11 3.53 1.75; Al 2.49 -0.77 3.03"}}, "cell 4": {"energy_above_the_free_gas_eV": {"r²SCAN+rVV10": 1.08, "rev-vdW-DF2": 1.14, "PBE0-D3(BJ)": 1.27, "r²SCAN": 1.47}, "r²SCAN+rVV10": {"zero-point_energy_above_the_free_gas's_eV": 0.08, "gas's_wavenumbers_per_cm": [200, 240, 250, 280, 320, 2420], "gas's_bonds_Å": [1.117], "nearest_contacts_Å": "N···Zr 2.47, N···O 2.47, N···O 2.52, N···O 2.61, N···O 2.66, N···O 2.68", "gas's_Bader_charge": -0.12, "from_its_centre_to_the_untouched_film's_nearest_atom_Å": 2.17, "film's_largest_move_Å": "Al 1.32", "film's_strain_energy_eV": 0.68, "part_of_that_which_stays_once_the_film_is_relaxed_without_the_gas_eV": 0.12, "film's_bonds_changed": {"broken": {"Al–O": 1, "Zr–O": 3}, "made": {"Al–O": 2, "Zr–O": 3}}, "gas's_atoms_from_its_centre_Å": "N 0.48 0.28 0.02; N -0.48 -0.28 -0.02", "film's_atoms_within_4_Å_of_that_centre": "O -0.20 -1.31 2.21; O -0.34 2.66 -0.01; O 0.28 -2.18 -1.63; O -1.12 0.10 -2.60; O -1.99 0.55 2.08; Zr -0.89 2.12 -1.91; Zr 2.60 1.11 0.97; O 2.77 -0.89 0.68; Al 0.53 -0.67 -2.89; O 1.41 1.11 2.45; O -2.55 1.62 -0.62; O 2.23 -0.67 -2.08; O 0.97 1.21 -2.91; Zr 2.01 -2.56 -0.59; O -2.54 -2.10 0.68; Al -2.02 -1.42 2.29; Zr -1.97 2.47 1.29; O 2.58 2.08 -0.83; Zr -0.30 0.67 3.50; Al 2.67 1.18 -2.34; O -2.61 -2.06 -1.87; Al -1.18 -3.08 -2.00; O -0.59 2.70 2.83; Al -2.63 -0.66 -2.92"}}, "cell 5": {"energy_above_the_free_gas_eV": {"r²SCAN+rVV10": 0.92, "rev-vdW-DF2": 1.07, "PBE0-D3(BJ)": 1.03, "r²SCAN": 1.3}, "r²SCAN+rVV10": {"zero-point_energy_above_the_free_gas's_eV": 0.07, "gas's_wavenumbers_per_cm": [160, 200, 250, 290, 340, 2420], "gas's_bonds_Å": [1.116], "nearest_contacts_Å": "N···O 2.40, N···O 2.46, N···O 2.47, N···Zr 2.61, N···Zr 2.72, N···O 2.73", "gas's_Bader_charge": -0.14, "from_its_centre_to_the_untouched_film's_nearest_atom_Å": 1.81, "film's_largest_move_Å": "O 0.94", "film's_strain_energy_eV": 0.62, "film's_bonds_changed": {"broken": {"Al–O": 1}, "made": {"Al–O": 1}}, "gas's_atoms_from_its_centre_Å": "N -0.37 0.10 0.41; N 0.37 -0.10 -0.41", "film's_atoms_within_4_Å_of_that_centre": "O 2.25 -0.61 1.11; O -0.50 0.79 -2.46; O -0.92 -2.09 1.39; O -2.82 -0.06 -0.93; O 0.13 2.14 2.16; O -0.96 2.87 -0.36; Zr 1.63 -0.14 -2.69; Zr 2.07 1.52 1.85; Zr -1.65 -0.80 -2.62; Zr -2.20 -0.74 2.23; O 1.59 2.83 0.25; O 3.03 0.32 -1.17; Zr -2.69 1.83 -0.38; O -2.67 1.25 1.60; O -2.14 -2.48 -1.22; O 2.17 -2.02 -1.91; O 0.09 -1.69 -3.24; O 1.18 -3.48 0.02; Zr 3.36 -1.60 -0.38; O 1.68 2.05 -2.65; Al 0.06 3.61 1.01; Zr -0.90 -3.70 0.17; O -1.21 0.68 3.63; Al -1.62 2.27 2.71; O 0.43 -1.48 3.64"}}}, "notes_on_the_results": {"doubts": ["The gas broke up or bonded to the film in 56 of the learned potential's 1192 relaxations to a site. Those runs are left out. Many starts force it into tight places, so that share isn't a likelihood. Such a reaction could hold it more tightly, or carry it through in another form."]}, "run_times": ["r²SCAN+rVV10 relaxation and vibrations of the free gas, in VASP (2 atoms): 443 s on 16 vCPUs (Intel Xeon).", "single points in r²SCAN+rVV10, then rev-vdW-DF2, then r²SCAN, then PBE0-D3(BJ), in VASP, 16 runs (2 to 112 atoms): 156 to 4,621 s each on 16 vCPUs (AMD EPYC, Intel Xeon).", "r²SCAN+rVV10 relaxation of the film alone, in VASP, 14 runs (110 atoms): 166 to 1,304 s each on 16 vCPUs (AMD EPYC, Intel Xeon).", "the search for sites and paths with the learned potential PET-MAD-S 1.6, 5 runs (112 atoms): 5,496 to 13,079 s each on 16 vCPUs (AMD EPYC, Intel Xeon).", "r²SCAN+rVV10 relaxation of the gas at a site, in VASP, 12 runs (112 atoms): 202 to 2,166 s each on 16 vCPUs (AMD EPYC, Intel Xeon).", "r²SCAN+rVV10 search for the saddle at a top, in VASP, 38 runs (112 atoms): 414 to 5,344 s each on 16 vCPUs (AMD EPYC, Intel Xeon).", "r²SCAN+rVV10 relaxations from both sides of the highest top, in VASP, 5 runs (112 atoms): 1,493 to 5,014 s each on 16 vCPUs (AMD EPYC, Intel Xeon).", "single points in r²SCAN+rVV10, in VASP, 10 runs (110 atoms): 292 to 551 s each on 16 vCPUs (AMD EPYC, Intel Xeon).", "r²SCAN+rVV10 vibrations of the gas in the held film, in VASP, 10 runs (112 atoms): 760 to 1,793 s each on 16 vCPUs (AMD EPYC, Intel Xeon)."]}